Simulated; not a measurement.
{"series": "About 7.5 foreign atoms per nm² between Co(0001) and Ru(0001)", "what_changes": "their element", "about": "These values are gathered from the members' own records, and the series may have further members that aren't given here. A pair of members is compared in the methods that have both. The methods disagree on it if two put it in opposite orders, each by more than any stated margin, and it's otherwise too close to tell if one is within that margin. Signs are counted likewise. A percentage is null where the mean size is within the margin. Agreement between methods doesn't show that they're right.", "quantities": [{"quantity": "the specific resistance at 300 K, in fΩ m²", "methods_and_checks": ["Landauer transmission at zero bias between perfect leads, by plane-wave DFT, with every method on one structure. The value is 1/G − (1/G₁ + 1/G₂)/2, where G₁ and G₂ are the ballistic conductances of the two leads alone. In a magnet each spin's resistance is found alone, and the two are combined in parallel. A join with foreign atoms is in the lowest form that was found with the conductors' faces free to rearrange, and not as a process would leave it. Leads of one conductor are aligned or twinned, so their clean join has no ordinary grain boundary and little or no resistance, whereas two conductors' has its own. Its values can differ twofold between nearly tied forms, or between repeats. This method missed its lab check. On sharp joins of 27 pairs of elemental metals, the main method differed from the resistances measured in cold, mostly sputtered multilayers by a factor of 1.8 on average, with 16 too high, and several off by over threefold. A magnet counted by a quarter of the sum of its two spins' resistances. Without the 4 pairs that mix most in those samples the mean factor was 1.6. Where two pairs' measurements differ by over 75%, it ordered them rightly 83% of the time. Through a layer of h-BN it was many orders of magnitude under the one measurement, whose transferred sheet may not have been in clean contact. We found no usable measurement for a conducting liner, a residue or a compound's join."], "members": [{"member": "C"}, {"member": "Cl"}, {"member": "F"}, {"member": "N"}, {"member": "O"}]}, {"quantity": "the least work of separation that was found, with the foreign atoms free to take either face, in J/m²", "methods_and_checks": ["Plane-wave DFT, at 0 K, with the other methods as single points. A join with foreign atoms is in the lowest form that was found with the conductors' faces free to rearrange, and not as a process would leave it. Leads of one conductor are aligned or twinned, so their clean join has no ordinary grain boundary and little or no resistance, whereas two conductors' has its own. Its values can differ twofold between nearly tied forms, or between repeats. The work of separation is the least that was found for a cut at the join, with the foreign atoms free to take any place on either face, so a fast crack may need more. The leads' atoms only relax after each such move, though that can rebuild a face. None comes from or goes to the bulk on parting, so the faces keep any vacancies of the join. Works of adhesion missed our lab check, on 12 similar pairs, nearly all with Cu. Clean cells at 0 K differed from the measurements, most of which were made hot, by 99% of their size on average (10 too high)."], "members": [{"member": "C"}, {"member": "Cl"}, {"member": "F"}, {"member": "N"}, {"member": "O"}]}]}